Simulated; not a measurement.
{"formula": "Rh4Zn", "space_group": "I4/m", "property": "relaxed structure and formation energy", "method": {"name": "r²SCAN", "program": "dft", "known_error": "On alloys and other crystals with few anions or none in our tests, it missed measured formation enthalpies by 0.05 eV per atom and volumes by 1.5% on average. Its competing phases and elements may have used any of our builds. Put on one zero, their energies agreed within 0.13 meV per atom in nine of ten, but about one magnetic run in fifty ended in another state."}, "notes": ["A learned potential took the relaxation's first steps, and DFT finished it. No distortion of lower symmetry was looked for, except any that an order of spins or orbitals brings, so the crystal may be unstable against one.", "The hull is built from a list of measured and predicted phases of these elements, in the same method. Most of those were relaxed by a learned potential and then loosely by DFT, which in a few left the potential's cell as it was.", "In our tests the cohesive energies of 22 transition metals missed by 0.4 eV per atom on average, and a compound carries its elements' errors in proportion.", "The states at the Fermi level are averaged over about 0.1 eV.", "The formation energy is relative to fcc Rh and hcp Zn.", "Our list of phases has no other structure of this formula, so none was compared."], "structure": {"cell": {"a": 5.992, "c": 3.8}, "sites": [["Rh", "8h", 0.1975, 0.3978, 0], ["Zn", "2a", 0, 0, 0]], "relaxed_in": "r²SCAN", "before_relaxation": {"source": "a calculated one from the Alexandria database", "space_group": "I4/m", "cell": {"a": 6.066, "c": 3.832}, "sites": [["Rh", "8h", 0.198, 0.3974, 0], ["Zn", "2a", 0, 0, 0]]}}, "values": {"formation_energy_eV_per_atom": -0.146, "energy_above_hull_meV_per_atom": 29, "cohesive_energy_eV_per_atom": 4.79, "band_gap_eV": 0.0, "states_at_fermi_level_per_eV_per_atom": 0.91, "unenhanced_sommerfeld_coefficient_mJ_per_K2_per_mol_of_atoms": 2.14, "density_g_per_cm3": 11.61, "volume_Å3_per_atom": 13.64, "magnetic_order": "none", "dimensions_of_bonding": 3, "is_polar": false, "nearest_neighbours_Å": {"Rh–Zn": 2.66}, "neighbours": {"Rh": "3 Zn (1 at 2.66 and 2 at 2.70 Å) and 9 Rh at 2.66 to 2.71 Å [cuboctahedron]", "Zn": "12 Rh (4 at 2.66 and 8 at 2.70 Å) [cuboctahedron]"}, "shortest_distances_of_other_pairs_Å": {"Zn–Zn": 3.8}, "lowest_mixture_of_other_formulas": [{"formula": "Rh", "share_of_atoms": 0.6}, {"formula": "RhZn", "space_group": "Pm-3m", "share_of_atoms": 0.4, "formation_energy_eV_per_atom": -0.436, "structure_is_from": "the Materials Project"}], "energy_above_that_mixture_meV_per_atom": 29}, "notes_on_the_results": {"notes": ["The relaxed crystal is itself among the listed phases, one from Alexandria.", "No lower state came from starting with parallel or opposed spins."]}, "run_times": {"relaxation_and_ground_state": ["The learned potential PET-MAD, first guess at the structure, which DFT may not use (5 atoms): 9 s on 4 vCPUs (AMD EPYC).", "r²SCAN single point, 10 runs: from 3 s (5 atoms, 500 k-points, light settings) to 11 s (5 atoms, 500 k-points, spin-polarised, light settings) on 4 vCPUs (AMD EPYC), summing to 66 s.", "r²SCAN single point (10 atoms, 250 k-points, spin-polarised, light settings): 9 s on 16 vCPUs (AMD EPYC).", "r²SCAN relaxation (5 atoms, 640 k-points, 6 steps): 10 s on 4 vCPUs (AMD EPYC).", "r²SCAN single point with band energies (5 atoms, 640 k-points, bands at 414 k-points): 9 s on 4 vCPUs (AMD EPYC).", "Together these used 8.7 vCPU-minutes."]}}